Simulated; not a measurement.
{"formula": "LiCoO2", "space_group": "R-3m", "property": "relaxed structure and ground state", "method": {"name": "PBE+U (U = 3.32 eV on Co)", "program": "dft", "in_general": "The crystal is relaxed with density functional theory in a plane-wave PAW code, using PBE+U, with spin. That is PBE, a GGA functional, with Dudarev's U of 2.4 eV on V, 2.8 eV on Cr, 3.9 eV on Mn, 3.5 eV on Fe, 3.32 eV on Co, 6.2 eV on Ni, 4.38 eV on Mo and 6.2 eV on W. DFT starts from a learned potential's guess (PET-MAD or PET-OMat) where that lies near the starting structure, and from the starting structure too where the guess goes far. A few collinear magnetic orders are tried wherever a moment survives, and the relaxation keeps the starting symmetry unless such an order, or an order of the orbitals, lowers it. All this is at 0 K, for perfectly ordered crystals, without zero-point energy, spin–orbit coupling or long-range dispersion forces. Each U acts on the metal's d orbitals, made orthogonal to its neighbours' orbitals. The values are those that Wang et al. use (2021, Sci. Rep. 11, 15496), but we refitted V's, Cr's and Fe's to measured enthalpies, since theirs act on other orbitals and are too strong on these. With a U the d electrons can settle in several states, so the DFT code searches for the lowest within the cell. Where its orbitals have less symmetry than the crystal, the atoms are free to follow.", "caveats": ["The reference energies of O₂, F₂, Cl₂ and each metal with a U, and most values of U, were fitted to measured formation enthalpies, which may have included this crystal's."]}, "values": {"volume_Å3_per_atom": 8.23, "density_g_per_cm3": 4.93, "formation_energy_eV_per_atom": -1.694, "band_gap_eV": 2.34, "least_direct_gap_eV": 2.43, "magnetic_order": "none"}, "structure": {"cell": {"a": 2.841, "c": 14.136}, "sites": [["Li", "3a", 0, 0, 0], ["Co", "3b", 0, 0, 0.5], ["O", "6c", 0, 0, 0.2395]], "relaxed_in": "PBE+U (U = 3.32 eV on Co)", "starting_structure": "a measured one from the Crystallography Open Database", "before_relaxation": {"space_group": "R-3m", "cell": {"a": 2.815, "c": 14.052}, "sites": [["Li", "3a", 0, 0, 0], ["Co", "3b", 0, 0, 0.5], ["O", "6c", 0, 0, 0.2397]]}}, "measured": ["Measured at 298 K: a = 2.815 Å and c = 14.052 Å (Lin et al., Crystal Growth & Design, 2012; COD 4505482). The relaxed volume is 2.5% larger. In the measured cell, the relaxed fractional coordinates put every atom within 0.01 Å of its measured place."], "notes_on_the_results": {"notes": ["Relaxed LiCoO₂: space group R-3m, 4 atoms in the primitive cell, 8.23 Å³ per atom, 4.93 g/cm³", "Neighbours: Li has 6 O at 2.11 Å [LiO₆ octahedron, angles 85 to 95°]. Co has 6 O at 1.94 Å [CoO₆ octahedron, angles 86 to 94°]. O has 3 Co at 1.94 Å and 3 Li at 2.11 Å. The shortest Li–Li distance is 2.84 Å, Co–Co 2.84 Å and Li–Co 2.87 Å.", "Formation energy: −1.694 eV per atom, from bcc Li (space group Im-3m), Co's fitted energy and O₂'s fitted energy.", "Magnetism: no moments. No lower state came from starting with parallel or opposed spins.", "Occupations of the d shells' natural orbitals, out of 1 for each spin, with U = 3.32 eV on Co: Co, 0.99 × 3, 0.35 × 2 in both spins.", "Band gap (PBE+U): 2.34 eV, indirect, from a point near k = (0.16, 0.01, 1.35) to a point near k = (0.27, 0, 1.13). At their nearest, the two edges' k-points lie 0.28 Å⁻¹ apart. The least direct gap is 2.43 eV, at a point near k = (0.24, 0, 1.11). Here k is in the reciprocal axes of the conventional cell."]}, "run_times": {"this_calculation": ["PBE+U single point, 9 runs: from 2 s (4 atoms, 256 k-points, spin-polarised) to 27 s (8 atoms, 250 k-points, spin-polarised, light settings) on 4 vCPUs, summing to 75 s.", "PBE+U relaxation (4 atoms, 256 k-points, 7 steps): 4 s on 4 vCPUs (AMD EPYC).", "PBE+U search for the lowest filling of the orbitals (4 atoms, 64 k-points, spin-polarised, light settings): 38 s on 4 vCPUs (Intel Xeon).", "PBE+U single point with band energies, 3 runs (4 atoms, 1,323 k-points): from 2 s (bands at 19 k-points) to 4 s (bands at 32 k-points) on 4 vCPUs, summing to 10 s.", "Together these used 8.5 vCPU-minutes."]}}